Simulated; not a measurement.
{"formula": "NaInTaCl6", "space_group": "P-31c", "property": "Bader charges", "method": {"name": "r²SCAN+rVV10, with Bader's analysis of the density", "program": "our DFT code", "known_error": "In our tests on over 100 crystals, our DFT code's and VASP's mean charges of an element differed by 0.01 e in the median, and by about 0.3 e at most, in perchlorates, where our DFT code's match a calculation with all the electrons."}, "notes": ["A Bader charge is not an oxidation state: in a salt it's usually smaller, and in an alloy it also counts how the atoms share the space.", "Our own script averages the atoms' charges, and gives any maximum of the density on a bond between two like atoms of a non-metal or metalloid to those atoms.", "The values leave out spin–orbit coupling.", "The remaining notes are on the crystal's structure and ground state.", "Without a U, the gap in r²SCAN+rVV10 of a compound with moments on an open d shell can be several times too narrow.", "The magnetic orders were compared without spin–orbit coupling, which is strong on Ta, and can change which is lowest.", "r²SCAN+rVV10 can choose the wrong magnetic order, or give one to a crystal that really has none."], "caution": "The crystal's structure or ground state is in some doubt; see the notes after the results.", "structure": {"cell": {"a": 6.852, "c": 12.59}, "sites": [["Na", "2c", "1/3", "2/3", 0.25], ["In", "2b", 0, 0, 0], ["Ta", "2d", "2/3", "1/3", 0.25], ["Cl", "12i", 0.0379, 0.3914, 0.6376]], "relaxed_in": "r²SCAN+rVV10", "starting_structure": "a calculated one from the Alexandria database"}, "values": {"mean_charges_e": {"Na": 0.88, "In": 0.86, "Ta": 2.3, "Cl": -0.67}, "mean_basin_volumes_Å3": {"Na": 9.1, "In": 30.4, "Ta": 12.3, "Cl": 33.1}}, "ground_state": {"method": "r²SCAN+rVV10", "program": "our DFT code", "energy_above_hull_meV_per_atom": 99, "magnetic_order": "ferromagnetic", "kind_of_order_is_decided_in_this_method": false}, "notes_on_the_results": {"notes": ["The basins leave out 2% of the cell, where the density is under 0.001 electrons per bohr³.", "The remaining notes are on the crystal's structure and ground state.", "The magnetic order is undecided, since the lowest states are too close to rank with confidence.", "The gap depends on the order: in r²SCAN+rVV10 and on the same k-points, another state, with opposed spins and no net moment, has a gap that is 0.23 eV wider.", "A distortion to a lower symmetry strains the crystal by up to 0.9% and shifts atoms by up to 0.03 Å, which is averaged out in the structure that is given."]}, "run_times": {"this_property": ["Our DFT code, r²SCAN+rVV10 single point with Bader charges (18 atoms, 75 k-points, spin-polarised): 62 s on 16 vCPUs (Intel Xeon)."]}}